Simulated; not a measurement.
{"formula": "AlSb2S4Cl", "space_group": "C2/m", "property": "electric field gradients and quadrupole couplings", "method": {"name": "r²SCAN+rVV10", "program": "dft", "known_error": "In our tests on 74 crystals, 83 quadrupole couplings of various elements lay typically 10% from the measured ones, and within 25% four times in five, though small ones can be far off."}, "notes": ["The gradients are for atoms at rest. Vzz is the tensor's principal value of largest size. A coupling is the size of eQVzz/h, for the isotope's tabulated quadrupole moment Q (Stone, IAEA, INDC(NDS)-0833, 2021). A site's number counts its element's sites in the structure's order.", "Spin–orbit coupling is left out, which can move the gradients at and beside Sb. In our tests it moved some heavy elements' by next to nothing, and Bi's in Bi₂Se₃ by over half.", "The remaining notes are on the crystal's structure and ground state.", "The gap in r²SCAN+rVV10 is typically 20 to 30% too narrow, by our tests."], "caution": "Some of these results are doubtful; see the notes after them.", "structure": {"cell": {"a": 19.857, "b": 3.713, "c": 11.397, "beta": 120.03}, "sites": [["Al", "4i", 0.1698, 0, 0.4436], ["Sb", "4i", 0.2032, 0, 0.098], ["Sb", "4i", 0.46, 0, 0.2359], ["S", "4i", 0.0487, 0, 0.2366], ["S", "4i", 0.1791, 0, 0.862], ["S", "4i", 0.2891, 0, 0.6424], ["S", "4i", 0.4061, 0, 0.9871], ["Cl", "4i", 0.3787, 0, 0.4653]], "relaxed_in": "r²SCAN+rVV10", "starting_structure": "a calculated one from the Open Quantum Materials Database"}, "values": {"sites": {"Al": {"Vzz_1e21_V_per_m2": -2.55, "asymmetry": 0.54, "isotope": "27Al", "quadrupole_coupling_size_MHz": 9.04, "highest_NQR_line_MHz": 2.58}, "Sb1": {"Vzz_1e21_V_per_m2": -17.7, "asymmetry": 0.12, "isotope": "121Sb", "quadrupole_coupling_size_MHz": 233, "highest_NQR_line_MHz": 69.6}, "Sb2": {"Vzz_1e21_V_per_m2": -22.4, "asymmetry": 0.2, "isotope": "121Sb", "quadrupole_coupling_size_MHz": 294, "highest_NQR_line_MHz": 87.5}, "S1": {"Vzz_1e21_V_per_m2": -11.4, "asymmetry": 0.09, "isotope": "33S", "quadrupole_coupling_size_MHz": 19.1, "highest_NQR_line_MHz": 9.58}, "S2": {"Vzz_1e21_V_per_m2": -6.45, "asymmetry": 0.79, "isotope": "33S", "quadrupole_coupling_size_MHz": 10.8, "highest_NQR_line_MHz": 5.95}, "S3": {"Vzz_1e21_V_per_m2": -3.18, "asymmetry": 0.32, "isotope": "33S", "quadrupole_coupling_size_MHz": 5.34, "highest_NQR_line_MHz": 2.72}, "S4": {"Vzz_1e21_V_per_m2": 7.86, "asymmetry": 0.52, "isotope": "33S", "quadrupole_coupling_size_MHz": 13.2, "highest_NQR_line_MHz": 6.89}, "Cl": {"Vzz_1e21_V_per_m2": -7.17, "asymmetry": 0.94, "Vzz_axis": "at 90° to its shortest bond (to Al)", "isotope": "35Cl", "quadrupole_coupling_size_MHz": 14.2, "highest_NQR_line_MHz": 8.06}}}, "ground_state": {"method": "r²SCAN+rVV10", "program": "dft", "energy_above_hull_meV_per_atom": 23, "magnetic_order": "none"}, "notes_on_the_results": {"notes": ["By Löwdin's projections, Cl's p orbital along the axis of Vzz holds 1.91 electrons, and the two across it 1.78 each on average. These counts move charge from anions to cations, so they compare only between sites with like neighbours, and to about 0.03 electron. In our tests an imbalance of under 0.2 electron followed the gradient poorly.", "Where the asymmetry is near 1, Vzz's sign and axis say little."]}, "run_times": {"this_property": ["r²SCAN+rVV10 single point with electric field gradients (16 atoms, 120 k-points): 12 s on 16 vCPUs (Intel Xeon).", "r²SCAN+rVV10 single point (16 atoms, 120 k-points): 21 s on 16 vCPUs (Intel Xeon).", "Together these used 8.8 vCPU-minutes."]}}